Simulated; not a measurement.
{"formula": "Rb7O2BrCl2", "space_group": "Imm2", "property": "orbital make-up of the electronic states", "method": {"name": "r²SCAN+rVV10, with Löwdin's projections of the states", "program": "our DFT code", "known_error": "In our tests on 61 crystals, our DFT code and VASP agreed within 0.05 eV on a centre and 1 point on a share nine times in ten, but another choice of orbitals often changes a share by 10 to 60% of itself, and typically moves a centre by 0.1 eV, or by 0.3 for an early metal's d and 0.7 for a metal's p."}, "notes": ["Our DFT code projects the states on free atoms' orbitals, made orthogonal by Löwdin's method, and our own script averages over energy, so counts and shares are approximate.", "A shell's centre is the mean energy of the middle 80% of its filled states, over all its element's atoms, and its marks are the means around their 10% and 90% points. Its count includes its share of the bonds, so a formally empty shell has one too.", "What a shell has below the lowest energy that is counted, as in the 2s bands of N, O and F, is left out, so its count can be short.", "Energies are from the valence-band top, and states are counted down to −12 eV, or −17 for Rb 4p. A shell may have gaps between its marks, so its centre is a mean and needn't be a level. Weight in a distant band can pull a mark far out, and the centre too.", "The shares of the highest filled and the lowest empty state are means over any states that are degenerate with them. Those within 0.3 eV can differ, since a flatter band nearby can outweigh that state.", "These states are calculated without spin–orbit coupling, which would split Br 4p and Rb 4p.", "The remaining notes are on the crystal's structure and ground state.", "The gap in r²SCAN+rVV10 is typically 20 to 30% too narrow, by our tests."], "caution": "Some of these results are doubtful; see the notes after them.", "structure": {"cell": {"a": 4.736, "b": 25.782, "c": 6.647}, "sites": [["Rb", "2a", 0, 0, 0], ["Rb", "4d", 0, 0.0896, 0.4619], ["Rb", "4d", 0, 0.2087, 0.1315], ["Rb", "4d", 0, 0.3803, 0.3972], ["O", "4d", 0, 0.1045, 0.0837], ["Br", "2b", 0, 0.5, 0.1073], ["Cl", "4d", 0, 0.2065, 0.632]], "relaxed_in": "r²SCAN+rVV10", "starting_structure": "a calculated one from the Alexandria database"}, "values": {"filled_shells": {"Rb 4p": {"electrons_per_atom": 6.0, "centre_eV": -11.52, "lower_mark_eV": -11.9, "upper_mark_eV": -11.0}, "O 2p": {"electrons_per_atom": 5.4, "centre_eV": -0.33, "lower_mark_eV": -0.5, "upper_mark_eV": -0.1}, "Br 4p": {"electrons_per_atom": 5.8, "centre_eV": -4.11, "lower_mark_eV": -4.3, "upper_mark_eV": -4.0}, "Cl 3p": {"electrons_per_atom": 5.8, "centre_eV": -3.98, "lower_mark_eV": -4.2, "upper_mark_eV": -3.8}}, "shares_within_0.3_eV_of_the_valence_band_top_percent": {"O 2p": 90, "the rest": 9}, "shares_within_0.3_eV_of_the_conduction_band_bottom_percent": {"O 2p": 3, "Cl 3p": 1, "the rest": 96}, "shares_of_the_highest_filled_state_percent": {"O 2p": 94, "the rest": 6}, "shares_of_the_lowest_empty_state_percent": {"O 2p": 1, "the rest": 99}}, "ground_state": {"method": "r²SCAN+rVV10", "program": "our DFT code", "energy_above_hull_meV_per_atom": 78, "magnetic_order": "none"}, "notes_on_the_results": {"notes": ["The highest energy at which Rb 4p holds most of the states is −10.71 eV, and the next band begins 6.35 eV above that.", "The rest of the states lies in shells that aren't named, such as most elements' outer s, or in no orbital, as between the atoms. At the conduction-band bottom it is so large that the named shells are a poor description. Most metals' empty p shells aren't projected on, so their neighbours' counts and shares take in part of that weight."]}, "run_times": {"this_property": ["Our DFT code, r²SCAN+rVV10 single point with density of states (12 atoms, 6×6×6 k-mesh, 12×12×12 k-mesh for the density of states): 2.2 min on 16 vCPUs (Intel Xeon)."]}}